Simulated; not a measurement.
{"formula": "Ba2MnTaO6", "space_group": "C2/c", "property": "band gap and magnetic moments under pressure", "method": {"name": "r²SCAN+U (U = 1.7 eV on Mn), from cells of slightly less and more volume with the shape and atoms relaxed, at 0 K", "program": "dft", "known_error": "In our tests of r²SCAN on nine mostly stiff crystals without moments, the gap's dE/d ln V was on average 1.0 eV from the measured one and its dE/dP 7 meV per GPa, though a soft crystal's error per GPa can be many times that, and those tests say nothing of a magnet's slopes."}, "notes": ["The slopes leave out spin–orbit coupling, which can change them.", "The remaining notes are on the crystal's structure and ground state.", "In our tests on oxides, the gap in r²SCAN with a U missed measured ones by 0.5 eV on average, and was about as often too wide as too narrow.", "r²SCAN+U can choose the wrong magnetic order, or give one to a crystal that really has none."], "structure": {"cell": {"a": 9.826, "b": 5.825, "c": 9.851, "beta": 107.7}, "sites": [["Ba", "8f", 0.1249, 0.2402, 0.6254], ["Mn", "4c", 0.25, 0.25, 0], ["Ta", "4e", 0, 0.2641, 0.25], ["O", "8f", 0.1187, 0.0352, 0.3702], ["O", "8f", 0.1259, 0.4798, 0.8723], ["O", "8f", 0.1262, 0.2676, 0.1236]], "relaxed_in": "r²SCAN+U (U = 1.7 eV on Mn)", "starting_structure": "a calculated one from the Alexandria database"}, "values": {"gap_slope_with_pressure_meV_per_GPa": -15.1, "gap_slope_with_log_volume_eV": 2.22, "least_direct_gap_slope_with_log_volume_eV": 2.6, "log_moment_slope_with_log_volume": 0.29, "hydrostatic_bulk_modulus_GPa": 147}, "ground_state": {"method": "r²SCAN+U", "program": "dft", "energy_above_hull_meV_per_atom": 4, "band_gap_eV": 1.18, "band_gap_with_spin_orbit_eV": 1.18, "magnetic_order": "antiferromagnetic"}, "notes_on_the_results": {"notes": ["With 2% less and more volume (steps of 0.02 in ln V), and the shape and atoms relaxed, in the same magnetic order, the pressure changes by +3.11 and −2.77 GPa, which is a bulk modulus of 147 GPa. Each 1% of volume changes a by 0.27%, b by 0.40% and c by 0.29%, and the angles too.", "The r²SCAN+U gap changes by −43 meV when squeezed and by +46 meV when stretched, so dE/d ln V is 2.22 eV and dE/dP is −15.1 meV per GPa.", "The least direct gap changes by −50 meV when squeezed and by +54 meV when stretched, so its dE/d ln V is 2.60 eV and its dE/dP is −17.7 meV per GPa.", "The integral of the spin density's size, which is 0.43 μB per atom, changes by −0.56% when squeezed and by +0.58% when stretched, so d ln m/d ln V is 0.29."]}, "run_times": {"this_property": ["r²SCAN+U relaxation in a fixed cell, 7 runs (40 atoms, 80 k-points, spin-polarised): from 61 s (4 steps) to 91 s (5 steps) on 16 vCPUs (AMD EPYC), summing to 9.0 min.", "r²SCAN+U single point with band energies, 3 runs (40 atoms, 80 k-points, spin-polarised): from 47 s (bands at 36 k-points) to 51 s (bands at 27 k-points) on 16 vCPUs (AMD EPYC), summing to 2.5 min.", "Together these used 3.1 vCPU-hours."]}}